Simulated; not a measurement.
{"formula": "Mo3Te4", "space_group": "R-3", "property": "vacancy", "of": {"defect": "Te vacancy", "site": ["Te", "6c", 0, 0, 0.2149], "charge": 0}, "method": {"name": "r²SCAN supercell, relaxed in a fixed cell", "program": "dft", "known_error": "In 25 pure metals the vacancy's energy was 0.3 eV from the measured one on average and up to 1.1 eV off; no alloy or metallic compound was checked, and of magnetic compounds only two oxides, whose O vacancies were 0.3 and 0.9 eV too high."}, "notes": ["It is in a supercell of 56 atoms that repeats every 11.9 Å.", "In the compound the chemical potential of Te is at most its element's, and wherever it is lower, the vacancy costs less by as much.", "An element's sites are numbered in the order in which the structure lists them.", "The values leave out spin–orbit coupling."], "caution": "The crystal's structure or ground state is in some doubt; see the notes after the results.", "structure": {"cell": {"a": 10.367, "c": 11.922}, "sites": [["Mo", "18f", 0.0132, 0.155, 0.4049], ["Te", "6c", 0, 0, 0.2149], ["Te", "18f", 0.0091, 0.371, 0.2536]], "relaxed_in": "r²SCAN", "starting_structure": "a measured one from the Crystallography Open Database"}, "values": {"formation_energy_with_its_atom_put_in_its_element_eV": 2.26, "the_same_with_no_atom_moved_eV": 2.43, "element_as": "trigonal Te (space group P3_121)", "change_of_net_moment_muB": 0.0}, "ground_state": {"method": "r²SCAN", "program": "dft", "energy_above_hull_meV_per_atom": 0, "magnetic_order": "none"}, "notes_on_the_results": {"notes": ["Of the sites that DFT relaxed, the cheapest is Te1.", "Relaxing moves the nearest atoms: 3 Mo by 0.07 Å outwards on average.", "A learned potential (PET-OMat) gave DFT its first guesses, and found no other low minimum by pushing the atoms around this vacancy. Also relaxed: Te2, 0.33 eV higher (its largest move is Te's 0.17 Å). That comparison is only on the relaxation's coarser k-points.", "The remaining notes are on the crystal's structure and ground state.", "Its volume ends 6% larger than in the measured structure from which it began, which is beyond the usual error."]}, "run_times": {"this_property": ["The learned potential PET-OMat, relaxations of a supercell with a vacancy (55 atoms, 2 defect positions): 29 s on 16 vCPUs (AMD EPYC).", "r²SCAN relaxation in a fixed cell (55 atoms, 3×3×3 k-mesh, 6 steps): 99 s on 16 vCPUs (AMD EPYC).", "r²SCAN relaxation in a fixed cell, 2 runs (3×3×3 k-mesh): 6 s (56 atoms, 5 steps) and 8 s (55 atoms, 7 steps) on one H100 GPU.", "r²SCAN single point, 5 runs (55 atoms, 3×3×3 k-mesh): from 36 s to 3.5 min (spin-polarised) on 16 vCPUs, summing to 11 min.", "r²SCAN single point, 2 runs (55 atoms): 5 s (3×3×3 k-mesh, spin-polarised) and 6 s (5×5×5 k-mesh) on one H100 GPU.", "r²SCAN single point, 2 runs (14 atoms): 12 s (108 k-points) and 65 s (500 k-points) on 4 vCPUs.", "Together these used 3.6 vCPU-hours and 25 s of an H100.", "Its runs, timed or not, include those on the perfect crystal, but not any shared ones behind its element's energy."]}}